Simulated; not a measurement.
{"material": "amorphous MgO on monolayer WSe₂", "family": "amorphous insulators on monolayer channels", "design": {"channel": "WSe2", "host": "Mg", "guest": "Mg", "share": 0.2, "nitrogen": 0}, "what": "one periodic stack of amorphous MgO and monolayer WSe₂, with two interfaces", "formula": "Mg78W12H8O82Se24", "method": "A stack is periodic, with one perfect trigonal prismatic sheet of 12 formula units between the two faces of a film of the insulator. The film was melted and quenched alone by the learned potential PET-MAD, with every mass set to 25 u, and four hydrogens on each face, which extra anions balance (two H₂O in an oxide). Restraints kept it within 21 Å, the anions apart, and each hydrogen on an anion near its face. That potential, with D3's dispersion, laid the sheet on the film and set the stack's height. Then r²SCAN+rVV10 relaxed its atoms for up to about eight steps at Γ, and r²SCAN at one other k-point lined up the sheet and the film's middle by the potentials at their atoms. The insulator's edges are medians over 6 cells of the glass alone, which PET-MAD quenched and r²SCAN relaxed. They are from PBE0 with 1/ε∞ of exact exchange, in one snapshot of PET-MAD's zero-point and 300 K vibrations. The sheet is cut from the 2H crystal, as r²SCAN+rVV10 relaxes that. Its edges are the free sheet's in HSE06, each moved as spin–orbit coupling moves r²SCAN's. The code is our DFT code, but for the crystal, the spin–orbit shifts and the glass's ε∞, which are VASP's.", "check_against_measurements": {"summary": "This method failed its check, against 20 barriers for holes by photoemission on MoS₂ and WS₂ of one or more layers. A change of insulator was 1.31 eV off (root mean square), where 0.5 was allowed and predicting no change gives 1.28. The values were 1.0 eV off, and the worst, one each of TiO₂ and ZnO, 2.5 eV. Three changes of channel on silica were 0.95 eV off, against 0.57. Six conduction edges by internal photoemission were from 0.4 eV too low to 1.4 eV too high. These figures are from before hydrogen was tethered to the anions in the melt. The channel's gap, which the barrier for electrons subtracts, is unchecked, as are the density, the permittivity and the bonds.", "properties": {}}, "caveats": ["The barriers rest on the dipoles of the film's faces, which the potential and the assumed amount of hydrogen set, and the standard errors leave that out. The potential feels no long-range field, and nothing keeps a film unpolarised. So a stack's barriers are for the film's middle, between faces whose own can differ by 2 eV. An insulator that is grown on a sheet may meet it quite differently, and its screening of the sheet's gap isn't included.", "A stack has a gap if r²SCAN gives it over 0.3 eV at its one k-point. The others are averaged in, and the mean is unsound if they are the majority.", "By our own rule, a cell is partly crystallised if its cations' strongest Bragg peak is over half a perfect crystal's. Glassy ones have 0.15 to 0.4 of it, and some lie between.", "The hybrid's gaps of these glasses can miss those of real films by about 2 eV either way. Silica's is 9.9 eV against a measured 8.9 (Afanas'ev and Stesmans, 2000).", "The quick quench leaves defects in some films, such as molecules of water, or silicon with under four anions."], "this_stack": {"electron_barrier_ev": 2.269, "hole_barrier_ev": 1.629, "r2scan_gap_at_one_k_point_ev": 1.537}, "mean_of_all_stacks": {"electron_barrier_ev": 2.103, "hole_barrier_ev": 1.795, "percent_with_a_gap": 100.0}, "partly_crystallised": false, "strongest_bragg_peak_of_the_cations": 0.278, "closest_pair_across_without_hydrogen": {"atoms": "Se–O", "angstrom": 3.04}, "hydrogens_on_no_anion": 0, "oxygens_with_two_or_more_hydrogens": 0, "quench_ps": 14.4, "structure_from_learned_potential": {"lattice_angstrom": [[11.424, 0.0, 0.0], [-5.712, 9.894, 0.0], [0.0, 0.0, 26.232]], "sites_fractional": [["W", 0.16, 0.66, 0.0666], ["Se", 0.8285, 0.3274, 0.0032], ["Se", 0.8243, 0.3246, 0.1306], ["W", 0.3264, 0.9928, 0.0657], ["Se", 0.993, 0.6594, 0.0035], ["Se", 0.9935, 0.6595, 0.1306], ["W", 0.1615, 0.1588, 0.0672], ["Se", 0.8286, 0.8262, 0.0025], ["Se", 0.826, 0.8251, 0.1302], ["W", 0.327, 0.4934, 0.0658], ["Se", 0.9945, 0.159, 0.0056], ["Se", 0.9936, 0.1586, 0.1305], ["W", 0.4921, 0.826, 0.0641], ["Se", 0.1589, 0.4922, 0.0034], ["Se", 0.1617, 0.4939, 0.13], ["W", 0.4934, 0.3269, 0.0656], ["Se", 0.1593, 0.9926, 0.0029], ["Se", 0.1613, 0.9922, 0.1301], ["W", 0.6612, 0.6606, 0.0656], ["Se", 0.3255, 0.3255, 0.0027], ["Se", 0.328, 0.3276, 0.1294], ["W", 0.8276, 0.9908, 0.0664], ["Se", 0.4936, 0.6585, 0.0017], ["Se", 0.494, 0.6629, 0.1274], ["W", 0.6601, 0.1607, 0.0656], ["Se", 0.3243, 0.8256, 0.0019], ["Se", 0.3288, 0.8275, 0.1289], ["W", 0.827, 0.493, 0.067], ["Se", 0.4935, 0.16, 0.0022], ["Se", 0.4924, 0.1604, 0.1283], ["W", 0.9935, 0.8262, 0.0669], ["Se", 0.6617, 0.4932, 0.0028], ["Se", 0.6589, 0.4934, 0.1293], ["W", 0.9932, 0.3268, 0.0676], ["Se", 0.6623, 0.9943, 0.0022], ["Se", 0.6593, 0.9904, 0.1268], ["Mg", 0.609, 0.9063, 0.6306], ["Mg", 0.493, 0.4916, 0.3455], ["O", 0.9796, 0.2623, 0.7952], ["O", 0.9516, 0.3402, 0.3687], ["Mg", 0.604, 0.6945, 0.2747], ["Mg", 0.4591, 0.3974, 0.8006], ["O", 0.8419, 0.4435, 0.2714], ["O", 0.5118, 0.9778, 0.4768], ["O", 0.4614, 0.3187, 0.318], ["O", 0.9663, 0.7984, 0.7608], ["Mg", 0.1116, 0.4608, 0.5986], ["O", 0.9854, 0.0202, 0.8172], ["O", 0.7027, 0.7169, 0.5449], ["Mg", 0.2457, 0.2756, 0.5956], ["Mg", 0.0234, 0.1709, 0.2708], ["O", 0.4571, 0.6002, 0.49], ["O", 0.2696, 0.3641, 0.8057], ["Mg", 0.003, 0.4417, 0.7731], ["Mg", 0.078, 0.2877, 0.6807], ["O", 0.8787, 0.2056, 0.2681], ["Mg", 0.2635, 0.4997, 0.5158], ["O", 0.7143, 0.3408, 0.6256], ["Mg", 0.8486, 0.35, 0.6752], ["Mg", 0.2065, 0.6901, 0.4311], ["O", 0.1232, 0.0829, 0.2571], ["Mg", 0.7175, 0.0676, 0.464], ["O", 0.5946, 0.6208, 0.3991], ["O", 0.2271, 0.1193, 0.7458], ["O", 0.7401, 0.2358, 0.7299], ["O", 0.6325, 0.1988, 0.3132], ["O", 0.4713, 0.5431, 0.2313], ["O", 0.656, 0.5254, 0.785], ["Mg", 0.2642, 0.2139, 0.3106], ["O", 0.1745, 0.5613, 0.8111], ["Mg", 0.7769, 0.6507, 0.3816], ["Mg", 0.2395, 0.9097, 0.5057], ["Mg", 0.0842, 0.2658, 0.3788], ["O", 0.7202, 0.8898, 0.4641], ["Mg", 0.4052, 0.2383, 0.5305], ["Mg", 0.7323, 0.7302, 0.6236], ["O", 0.7467, 0.7417, 0.7008], ["O", 0.84, 0.4827, 0.5378], ["Mg", 0.9126, 0.1201, 0.8516], ["Mg", 0.7393, 0.2464, 0.2485], ["Mg", 0.1146, 0.1798, 0.7766], ["Mg", 0.2767, 0.0692, 0.4179], ["Mg", 0.567, 0.7667, 0.732], ["Mg", 0.5972, 0.9398, 0.8122], ["O", 0.4317, 0.6176, 0.3192], ["O", 0.1976, 0.8623, 0.4284], ["O", 0.5814, 0.0746, 0.2264], ["O", 0.3086, 0.554, 0.591], ["Mg", 0.8744, 0.9108, 0.7514], ["O", 0.4416, 0.825, 0.7743], ["Mg", 0.4733, 0.9571, 0.4015], ["Mg", 0.7937, 0.0629, 0.3249], ["Mg", 0.6668, 0.3542, 0.7708], ["O", 0.0144, 0.5408, 0.4498], ["O", 0.5472, 0.361, 0.4768], ["Mg", 0.882, 0.9879, 0.4164], ["Mg", 0.0008, 0.7839, 0.4488], ["O", 0.4662, 0.1246, 0.4036], ["O", 0.5488, 0.3481, 0.7015], ["O", 0.4068, 0.7595, 0.4064], ["Mg", 0.459, 0.7793, 0.4822], ["O", 0.9721, 0.1035, 0.7087], ["Mg", 0.5469, 0.9767, 0.2889], ["Mg", 0.9753, 0.0101, 0.6408], ["O", 0.3832, 0.9063, 0.3263], ["Mg", 0.4011, 0.8789, 0.704], ["O", 0.7187, 0.942, 0.7619], ["Mg", 0.9163, 0.7244, 0.6899], ["O", 0.688, 0.0458, 0.3864], ["O", 0.7019, 0.6013, 0.3039], ["O", 0.2628, 0.3428, 0.6653], ["Mg", 0.3441, 0.2302, 0.691], ["Mg", 0.9653, 0.5175, 0.3798], ["Mg", 0.4223, 0.4245, 0.458], ["Mg", 0.1554, 0.1992, 0.483], ["O", 0.3833, 0.2233, 0.6112], ["O", 0.0606, 0.1397, 0.5843], ["O", 0.8589, 0.4645, 0.8059], ["Mg", 0.6603, 0.6905, 0.4699], ["O", 0.1694, 0.545, 0.2616], ["O", 0.9143, 0.5417, 0.6905], ["Mg", 0.8427, 0.6353, 0.8037], ["O", 0.5025, 0.2533, 0.8093], ["Mg", 0.1674, 0.9256, 0.7239], ["O", 0.9597, 0.3101, 0.6307], ["Mg", 0.3616, 0.0935, 0.7831], ["Mg", 0.5656, 0.7678, 0.3732], ["Mg", 0.7518, 0.4525, 0.4616], ["Mg", 0.3903, 0.5476, 0.6602], ["Mg", 0.6112, 0.5482, 0.7151], ["Mg", 0.7262, 0.2823, 0.5546], ["O", 0.2301, 0.0471, 0.3452], ["O", 0.2562, 0.3056, 0.4162], ["O", 0.0215, 0.7889, 0.3002], ["Mg", 0.5071, 0.6242, 0.5635], ["O", 0.2334, 0.917, 0.8087], ["O", 0.978, 0.1702, 0.4507], ["O", 0.9285, 0.8512, 0.3946], ["O", 0.5521, 0.0382, 0.6321], ["Mg", 0.8422, 0.6659, 0.5358], ["O", 0.5244, 0.8239, 0.5602], ["Mg", 0.5867, 0.1845, 0.6826], ["O", 0.0316, 0.2699, 0.8962], ["O", 0.0441, 0.7742, 0.5223], ["Mg", 0.1073, 0.6141, 0.6823], ["O", 0.0582, 0.3919, 0.5283], ["O", 0.1224, 0.4648, 0.7117], ["Mg", 0.3036, 0.4886, 0.268], ["Mg", 0.565, 0.3838, 0.6269], ["O", 0.4642, 0.7636, 0.6694], ["O", 0.7542, 0.1072, 0.5409], ["O", 0.8777, 0.691, 0.6117], ["O", 0.3028, 0.3432, 0.525], ["Mg", 0.1846, 0.8418, 0.3425], ["Mg", 0.8348, 0.1342, 0.7454], ["Mg", 0.0465, 0.5886, 0.5214], ["Mg", 0.6672, 0.3987, 0.3141], ["Mg", 0.8783, 0.6301, 0.2743], ["Mg", 0.0595, 0.8986, 0.8258], ["O", 0.5539, 0.5518, 0.6271], ["O", 0.0704, 0.9061, 0.6583], ["Mg", 0.0877, 0.8089, 0.5981], ["Mg", 0.0254, 0.9462, 0.3299], ["Mg", 0.9384, 0.2023, 0.5676], ["O", 0.3932, 0.0533, 0.7015], ["O", 0.7838, 0.9237, 0.6161], ["O", 0.455, 0.5667, 0.7338], ["Mg", 0.4404, 0.1325, 0.3325], ["Mg", 0.9922, 0.3991, 0.2932], ["Mg", 0.7332, 0.9058, 0.5422], ["Mg", 0.5424, 0.0101, 0.5521], ["Mg", 0.3857, 0.053, 0.6197], ["O", 0.6474, 0.8758, 0.3031], ["Mg", 0.9559, 0.341, 0.4608], ["O", 0.9349, 0.7366, 0.8644], ["Mg", 0.877, 0.5254, 0.6124], ["O", 0.8079, 0.646, 0.4603], ["O", 0.2504, 0.0883, 0.4901], ["Mg", 0.143, 0.3943, 0.8454], ["O", 0.0949, 0.6218, 0.6047], ["Mg", 0.2802, 0.5132, 0.7617], ["O", 0.7512, 0.2665, 0.4579], ["Mg", 0.736, 0.2459, 0.3803], ["Mg", 0.3185, 0.6998, 0.335], ["O", 0.2575, 0.6816, 0.5049], ["O", 0.5307, 0.1719, 0.5431], ["Mg", 0.318, 0.7364, 0.5797], ["Mg", 0.248, 0.758, 0.7922], ["O", 0.9649, 0.0792, 0.3432], ["Mg", 0.5481, 0.1831, 0.4684], ["O", 0.1426, 0.6518, 0.358], ["O", 0.2083, 0.7742, 0.7178], ["O", 0.7171, 0.0404, 0.8665], ["O", 0.7716, 0.4626, 0.3799], ["O", 0.2908, 0.8969, 0.5775], ["O", 0.1769, 0.3245, 0.304], ["H", 0.4911, 0.4972, 0.2051], ["H", 0.5747, 0.0313, 0.1944], ["H", 0.1307, 0.03, 0.2304], ["H", 0.1625, 0.5958, 0.2338], ["H", 0.8548, 0.4393, 0.8411], ["H", 0.0514, 0.2619, 0.931], ["H", 0.9213, 0.718, 0.9], ["H", 0.6929, 0.0623, 0.8986]]}, "structure_after_r2scan": {"lattice_angstrom": [[11.424, 0.0, 0.0], [-5.712, 9.894, 0.0], [0.0, 0.0, 26.232]], "sites_fractional": [["W", 0.0762, 0.5936, 0.0585], ["Se", 0.7436, 0.2606, 0.9941], ["Se", 0.7436, 0.2604, 0.1213], ["W", 0.2432, 0.9271, 0.0581], ["Se", 0.9102, 0.5934, 0.9946], ["Se", 0.9095, 0.5937, 0.1221], ["W", 0.0757, 0.0924, 0.0584], ["Se", 0.7437, 0.7596, 0.9936], ["Se", 0.7425, 0.7596, 0.1215], ["W", 0.2418, 0.4265, 0.0574], ["Se", 0.9097, 0.0926, 0.9943], ["Se", 0.9087, 0.0926, 0.1217], ["W", 0.408, 0.759, 0.0566], ["Se", 0.0752, 0.4279, 0.9943], ["Se", 0.0758, 0.4259, 0.1219], ["W", 0.4106, 0.2592, 0.0585], ["Se", 0.0762, 0.9268, 0.9943], ["Se", 0.0761, 0.9263, 0.1221], ["W", 0.576, 0.5935, 0.0574], ["Se", 0.2443, 0.2587, 0.9956], ["Se", 0.2429, 0.2605, 0.1218], ["W", 0.7434, 0.9256, 0.0574], ["Se", 0.4086, 0.5921, 0.9932], ["Se", 0.4078, 0.5936, 0.1201], ["W", 0.5763, 0.0933, 0.0576], ["Se", 0.2408, 0.7598, 0.9938], ["Se", 0.2437, 0.7603, 0.1216], ["W", 0.7436, 0.4273, 0.058], ["Se", 0.4096, 0.093, 0.9942], ["Se", 0.4107, 0.0927, 0.1221], ["W", 0.9096, 0.76, 0.058], ["Se", 0.5765, 0.4261, 0.9943], ["Se", 0.5769, 0.4274, 0.1216], ["W", 0.9101, 0.2599, 0.0577], ["Se", 0.5766, 0.9266, 0.9935], ["Se", 0.5751, 0.9239, 0.1197], ["Mg", 0.6325, 0.9295, 0.6324], ["Mg", 0.4384, 0.4613, 0.3602], ["O", 0.0029, 0.2781, 0.8015], ["O", 0.9837, 0.3609, 0.3708], ["Mg", 0.6196, 0.6909, 0.2814], ["Mg", 0.4717, 0.3749, 0.8027], ["O", 0.871, 0.4584, 0.2705], ["O", 0.5356, 0.9911, 0.4759], ["O", 0.4702, 0.3326, 0.3173], ["O", 0.9747, 0.8072, 0.7656], ["Mg", 0.1194, 0.4759, 0.5979], ["O", 0.9958, 0.0275, 0.8209], ["O", 0.7215, 0.7351, 0.5464], ["Mg", 0.2866, 0.3337, 0.6023], ["Mg", 0.0403, 0.1748, 0.2725], ["O", 0.4787, 0.6236, 0.4923], ["O", 0.2904, 0.3582, 0.8041], ["Mg", 0.0225, 0.4542, 0.7807], ["Mg", 0.0853, 0.2908, 0.6731], ["O", 0.8981, 0.2134, 0.2723], ["Mg", 0.2819, 0.5175, 0.5164], ["O", 0.7216, 0.3627, 0.6366], ["Mg", 0.8771, 0.3744, 0.6838], ["Mg", 0.2227, 0.7066, 0.4316], ["O", 0.1416, 0.0938, 0.2492], ["Mg", 0.7373, 0.0804, 0.4608], ["O", 0.5943, 0.6106, 0.4023], ["O", 0.2482, 0.1164, 0.7531], ["O", 0.756, 0.2461, 0.7353], ["O", 0.6443, 0.2183, 0.3106], ["O", 0.4946, 0.571, 0.2276], ["O", 0.663, 0.5285, 0.7953], ["Mg", 0.28, 0.2125, 0.3008], ["O", 0.2051, 0.5688, 0.8084], ["Mg", 0.7781, 0.6444, 0.3837], ["Mg", 0.2464, 0.9279, 0.5089], ["Mg", 0.1078, 0.2795, 0.3777], ["O", 0.7497, 0.9073, 0.462], ["Mg", 0.429, 0.2632, 0.5331], ["Mg", 0.7496, 0.7477, 0.6268], ["O", 0.7614, 0.7574, 0.7051], ["O", 0.8543, 0.4886, 0.5427], ["Mg", 0.9336, 0.1358, 0.8557], ["Mg", 0.7625, 0.2596, 0.2518], ["Mg", 0.1295, 0.1787, 0.7772], ["Mg", 0.2944, 0.0686, 0.4181], ["Mg", 0.5643, 0.8056, 0.7412], ["Mg", 0.6274, 0.0295, 0.8062], ["O", 0.4382, 0.6161, 0.3221], ["O", 0.2141, 0.8746, 0.4329], ["O", 0.6238, 0.0812, 0.2249], ["O", 0.3194, 0.5612, 0.5941], ["Mg", 0.8768, 0.9165, 0.7568], ["O", 0.4646, 0.8971, 0.7744], ["Mg", 0.4952, 0.97, 0.4008], ["Mg", 0.8111, 0.0621, 0.3281], ["Mg", 0.6858, 0.366, 0.7726], ["O", 0.0247, 0.5667, 0.45], ["O", 0.5684, 0.3742, 0.4792], ["Mg", 0.9168, 0.9958, 0.4193], ["Mg", 0.0126, 0.773, 0.449], ["O", 0.4851, 0.1365, 0.4044], ["O", 0.5534, 0.3741, 0.7132], ["O", 0.4191, 0.7692, 0.4068], ["Mg", 0.4693, 0.7929, 0.4836], ["O", 0.994, 0.1191, 0.7132], ["Mg", 0.571, 0.9903, 0.2905], ["Mg", 0.993, 0.0277, 0.646], ["O", 0.4024, 0.9165, 0.3245], ["Mg", 0.4055, 0.9054, 0.702], ["O", 0.7346, 0.9698, 0.7667], ["Mg", 0.9226, 0.7344, 0.6934], ["O", 0.7004, 0.0651, 0.383], ["O", 0.7398, 0.6221, 0.3032], ["O", 0.2859, 0.378, 0.6804], ["Mg", 0.3594, 0.2314, 0.6956], ["Mg", 0.9812, 0.5299, 0.3795], ["Mg", 0.4603, 0.4563, 0.4616], ["Mg", 0.197, 0.2327, 0.4764], ["O", 0.4072, 0.2584, 0.6132], ["O", 0.0922, 0.2004, 0.6062], ["O", 0.8756, 0.4768, 0.8104], ["Mg", 0.6823, 0.7095, 0.4715], ["O", 0.1902, 0.5539, 0.2613], ["O", 0.9261, 0.5619, 0.6953], ["Mg", 0.853, 0.6434, 0.8091], ["O", 0.5296, 0.2376, 0.8124], ["Mg", 0.1649, 0.9286, 0.7274], ["O", 0.9497, 0.3318, 0.6241], ["Mg", 0.3716, 0.0783, 0.7932], ["Mg", 0.5698, 0.7593, 0.375], ["Mg", 0.7726, 0.4602, 0.4665], ["Mg", 0.4195, 0.5896, 0.6637], ["Mg", 0.6189, 0.5767, 0.7294], ["Mg", 0.7396, 0.2872, 0.5708], ["O", 0.247, 0.0576, 0.3445], ["O", 0.2968, 0.3551, 0.4135], ["O", 0.058, 0.8217, 0.2878], ["Mg", 0.527, 0.647, 0.5649], ["O", 0.2365, 0.9109, 0.8221], ["O", 0.0167, 0.1869, 0.4477], ["O", 0.9444, 0.8463, 0.3936], ["O", 0.5971, 0.0754, 0.6268], ["Mg", 0.8538, 0.6742, 0.539], ["O", 0.5407, 0.8386, 0.5623], ["Mg", 0.6119, 0.1998, 0.6829], ["O", 0.0801, 0.275, 0.8998], ["O", 0.0555, 0.7857, 0.5249], ["Mg", 0.1169, 0.6263, 0.6869], ["O", 0.0775, 0.4098, 0.5261], ["O", 0.0931, 0.45, 0.7112], ["Mg", 0.3257, 0.4993, 0.2663], ["Mg", 0.5809, 0.4149, 0.6386], ["O", 0.4782, 0.7963, 0.6711], ["O", 0.7791, 0.1155, 0.5376], ["O", 0.8888, 0.7006, 0.6144], ["O", 0.3244, 0.3651, 0.5257], ["Mg", 0.208, 0.8582, 0.3345], ["Mg", 0.866, 0.1573, 0.7493], ["Mg", 0.0596, 0.6011, 0.5228], ["Mg", 0.6781, 0.4196, 0.3132], ["Mg", 0.9109, 0.6469, 0.2759], ["Mg", 0.0655, 0.9027, 0.8316], ["O", 0.5665, 0.5775, 0.6288], ["O", 0.0765, 0.9159, 0.6618], ["Mg", 0.101, 0.8212, 0.6018], ["Mg", 0.0383, 0.9473, 0.3319], ["Mg", 0.9592, 0.2225, 0.5667], ["O", 0.4145, 0.0795, 0.691], ["O", 0.8069, 0.9429, 0.6169], ["O", 0.4689, 0.6099, 0.7382], ["Mg", 0.46, 0.1521, 0.3342], ["Mg", 0.0145, 0.4099, 0.2945], ["Mg", 0.7542, 0.9225, 0.5423], ["Mg", 0.57, 0.0251, 0.5498], ["Mg", 0.4241, 0.0893, 0.6126], ["O", 0.661, 0.8756, 0.3076], ["Mg", 0.9757, 0.3562, 0.4583], ["O", 0.932, 0.7465, 0.8712], ["Mg", 0.8896, 0.5357, 0.6169], ["O", 0.8174, 0.6507, 0.4627], ["O", 0.2739, 0.1117, 0.4887], ["Mg", 0.1759, 0.4027, 0.8448], ["O", 0.1146, 0.6412, 0.6084], ["Mg", 0.2818, 0.4812, 0.7513], ["O", 0.7722, 0.2784, 0.4553], ["Mg", 0.7467, 0.2618, 0.3789], ["Mg", 0.3318, 0.7086, 0.3348], ["O", 0.2715, 0.6938, 0.5068], ["O", 0.5457, 0.1821, 0.5457], ["Mg", 0.3308, 0.754, 0.5822], ["Mg", 0.2705, 0.7704, 0.7952], ["O", 0.9861, 0.0851, 0.3443], ["Mg", 0.5682, 0.1965, 0.4702], ["O", 0.1557, 0.6708, 0.3564], ["O", 0.22, 0.7884, 0.7222], ["O", 0.7431, 0.0926, 0.8661], ["O", 0.7865, 0.4688, 0.3787], ["O", 0.306, 0.9166, 0.5795], ["O", 0.2005, 0.331, 0.3021], ["H", 0.522, 0.5263, 0.2034], ["H", 0.639, 0.0348, 0.1975], ["H", 0.1232, 0.002, 0.2438], ["H", 0.1782, 0.6108, 0.2375], ["H", 0.8597, 0.4421, 0.8448], ["H", 0.1306, 0.2456, 0.9201], ["H", 0.9447, 0.7089, 0.9018], ["H", 0.7218, 0.1319, 0.8944]]}, "definitions": "The barrier for holes is the channel's valence edge less the insulator's, and that for electrons is the insulator's conduction edge less the channel's. By our own rule, the glass's valence edge passes over one filled level for every 20 anions, which in oxides usually puts it 0.2 to 0.7 eV under the highest, and with nitrogen can put it further. Its conduction edge passes over up to as many empty levels that are spread over fewer than ten atoms.", "run_times": ["r²SCAN and HSE06 on the channel in our DFT code, 2 runs (3 to 12 atoms): 24 to 45 s each on 16 vCPUs (AMD EPYC, Intel Xeon).", "melt, quench and vibrations of the glass with PET-MAD, 6 runs (132 atoms): 2,167 to 2,276 s each on 4 vCPUs (AMD EPYC).", "r²SCAN relaxation of the glass in our DFT code, 6 runs (132 atoms): 111 to 925 s each on 16 vCPUs (AMD EPYC, Intel Xeon).", "levels of the glass in our DFT code, once with HSE06 and twice with dielectric-dependent PBE0, 6 runs (132 atoms): 323 to 548 s each on 16 vCPUs (AMD EPYC).", "melt and quench of the film with PET-MAD, 16 runs (168 atoms): 2,669 to 4,823 s each on 4 vCPUs (AMD EPYC).", "relaxation of the sheet on the film with PET-MAD and D3, 16 runs (204 atoms): 609 to 923 s each on 4 vCPUs (AMD EPYC).", "r²SCAN+rVV10 relaxation of the stack in our DFT code, 16 runs (204 atoms): 79 to 272 s each on 16 vCPUs (AMD EPYC, Intel Xeon)."]}